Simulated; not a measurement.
{"formula": "MoPd2Au", "space_group": "P4/mmm", "property": "orbital make-up of the electronic states", "method": {"name": "r²SCAN, with Löwdin's projections of the states", "program": "our DFT code", "known_error": "In our tests on 61 crystals, our DFT code and VASP agreed within 0.05 eV on a centre and 1 point on a share nine times in ten, but another choice of orbitals often changes a share by 10 to 60% of itself, and typically moves a centre by 0.1 eV, or by 0.3 for an early metal's d and 0.7 for a metal's p."}, "notes": ["Our DFT code projects the states on free atoms' orbitals, made orthogonal by Löwdin's method, and our own script averages over energy, so counts and shares are approximate.", "A shell's centre is the mean energy of the middle 80% of its filled states, over all its element's atoms, and its marks are the means around their 10% and 90% points. Its count includes its share of the bonds, so a formally empty shell has one too.", "Energies are from the Fermi level, and states are counted down to −12 eV, or −17 for Mo 4d. A shell may have gaps between its marks, so its centre is a mean and needn't be a level. Weight in a distant band can pull a mark far out, and the centre too.", "Densities of states are of both spins, and are converged to about 5%, except beside narrow peaks and in dips. Those at the Fermi level are averaged over about 0.1 eV, so beside a steep edge they take in its tail.", "The rest of the states lies in shells that aren't named, such as most elements' outer s, or in no orbital, as between the atoms. Most metals' empty p shells aren't projected on, so their neighbours' counts and shares take in part of that weight.", "These states are calculated without spin–orbit coupling, which would split Au 5d."], "values": {"filled_shells": {"Mo 4d": {"electrons_per_atom": 5.1, "centre_eV": -2.67, "lower_mark_eV": -5.1, "upper_mark_eV": -0.4}, "Pd 4d": {"electrons_per_atom": 9.2, "centre_eV": -3.22, "lower_mark_eV": -5.3, "upper_mark_eV": -1.3}, "Au 5d": {"electrons_per_atom": 9.7, "centre_eV": -4.31, "lower_mark_eV": -6.1, "upper_mark_eV": -2.1}}, "states_at_the_fermi_level_per_eV_per_atom": 0.55, "mean_states_per_eV_per_atom_in_ranges_from_the_fermi_level": {"−1.5 to 0 eV": 0.82, "−0.3 to 0 eV": 0.66, "0 to 0.3 eV": 0.51, "0 to 1.5 eV": 0.57}, "shares_at_the_fermi_level_percent": {"Mo 4d": 47, "Pd 4d": 30, "Au 5d": 7, "the rest": 16}, "states_at_the_fermi_level_per_eV_per_atom_of_its_element": {"Mo 4d": 1.05, "Pd 4d": 0.34, "Au 5d": 0.15}}, "structure": {"cell": {"a": 2.769, "c": 8.123}, "sites": [["Mo", "1a", 0, 0, 0], ["Pd", "2h", 0.5, 0.5, 0.2358], ["Au", "1b", 0, 0, 0.5]], "relaxed_in": "r²SCAN", "starting_structure": "a calculated one from the Open Quantum Materials Database"}, "ground_state": {"method": "r²SCAN", "program": "our DFT code", "energy_above_hull_meV_per_atom": 0, "magnetic_order": "none"}, "notes_on_the_results": {"notes": ["Within 1.5 eV of the Fermi level the density of states, per eV and atom and averaged over about 0.1 eV, is highest (1.23) at the lower end of that range. Within 1.5 eV of the Fermi level it is lowest (0.50) at +0.20 eV."]}, "run_times": {"this_property": ["Our DFT code, r²SCAN single point with density of states (4 atoms, 845 k-points, 4,608-point k-mesh for the density of states): 27 s on 4 vCPUs (AMD EPYC)."]}}